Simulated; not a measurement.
{"formula": "CoNiSb", "space_group": "P4/nmm", "property": "orbital make-up of the electronic states", "method": {"name": "r²SCAN, with Löwdin's projections of the states", "program": "our DFT code", "known_error": "In our tests on 61 crystals, our DFT code and VASP agreed within 0.05 eV on a centre and 1 point on a share nine times in ten, but another choice of orbitals often changes a share by 10 to 60% of itself, and typically moves a centre by 0.1 eV, or by 0.3 for an early metal's d and 0.7 for a metal's p."}, "notes": ["Our DFT code projects the states on free atoms' orbitals, made orthogonal by Löwdin's method, and our own script averages over energy, so counts and shares are approximate.", "A shell's centre is the mean energy of the middle 80% of its filled states, over all its element's atoms, and its marks are the means around their 10% and 90% points. Its count includes its share of the bonds, so a formally empty shell has one too.", "Energies are from the Fermi level, and states are counted down to −12 eV, or −17 for Sb 5s and Sb 5p. A shell may have gaps between its marks, so its centre is a mean and needn't be a level. Weight in a distant band can pull a mark far out, and the centre too.", "Densities of states are of both spins, and are converged to about 5%, except beside narrow peaks and in dips. Those at the Fermi level are averaged over about 0.1 eV, so beside a steep edge they take in its tail.", "The rest of the states lies in shells that aren't named, such as most elements' outer s, or in no orbital, as between the atoms. Most metals' empty p shells aren't projected on, so their neighbours' counts and shares take in part of that weight.", "These states are calculated without spin–orbit coupling, which would split Sb 5p.", "The remaining notes are on the crystal's structure and ground state.", "r²SCAN puts the magnetic metals Cr, Fe and Co too low in energy beside many of their compounds, so one that has been made can seem unstable, most of all where that element is among its competing phases.", "A non-collinear magnetic order, of which none was calculated, may be lower.", "r²SCAN can give a metal moments that are too large, or that the real one lacks, and can choose the wrong order."], "caution": "The crystal's structure or ground state is in some doubt; see the notes after the results.", "values": {"filled_shells": {"Ni 3d": {"electrons_per_atom": 8.9, "centre_eV": -2.03, "lower_mark_eV": -3.8, "upper_mark_eV": -0.5}, "Co 3d": {"electrons_per_atom": 7.8, "centre_eV": -2.34, "lower_mark_eV": -4.3, "upper_mark_eV": -0.5}, "Sb 5s": {"electrons_per_atom": 1.7, "centre_eV": -10.04, "lower_mark_eV": -11.6, "upper_mark_eV": -4.4}, "Sb 5p": {"electrons_per_atom": 3.7, "centre_eV": -4.0, "lower_mark_eV": -6.4, "upper_mark_eV": -1.0}}, "states_at_the_fermi_level_per_eV_per_atom": 1.01, "mean_states_per_eV_per_atom_in_ranges_from_the_fermi_level": {"−1.5 to 0 eV": 1.34, "−0.3 to 0 eV": 1.08, "0 to 0.3 eV": 0.62, "0 to 1.5 eV": 0.57}, "shares_at_the_fermi_level_percent": {"Ni 3d": 39, "Co 3d": 37, "Sb 5p": 17, "Sb 5s": 1, "the rest": 6}, "states_at_the_fermi_level_per_eV_per_atom_of_its_element": {"Ni 3d": 1.18, "Co 3d": 1.11, "Sb 5s": 0.039, "Sb 5p": 0.51}}, "structure": {"origin_choice": 2, "cell": {"a": 3.968, "c": 5.825}, "sites": [["Ni", "2a", 0.75, 0.25, 0], ["Co", "2c", 0.25, 0.25, 0.2574], ["Sb", "2c", 0.25, 0.25, 0.7099]], "relaxed_in": "r²SCAN", "starting_structure": "a guess, made by putting other elements into a known structure and scaling its cell"}, "ground_state": {"method": "r²SCAN", "program": "our DFT code", "energy_above_hull_meV_per_atom": 220, "magnetic_order": "antiferromagnetic"}, "notes_on_the_results": {"notes": ["Within 1.5 eV of the Fermi level the density of states, per eV and atom and averaged over about 0.1 eV, is highest (1.69) at −1.30 eV. Within 1.5 eV of the Fermi level it is lowest (0.37) at +0.65 eV.", "The remaining notes are on the crystal's structure and ground state.", "The crystal's relaxation moved far from the starting structure.", "Another structure of this formula, one built by analogy with a form of MnCoSb, in space group Fm-3m, lies 30 meV per atom below the crystal.", "In its magnetic order, a distortion strains the crystal by up to 1.3%, which is averaged out in the structure that is given."]}, "run_times": {"this_property": ["Our DFT code, r²SCAN single point with density of states (12 atoms, 7×7×7 k-mesh, 13×13×13 k-mesh for the density of states, spin-polarised): 92 s on 16 vCPUs (AMD EPYC)."]}}